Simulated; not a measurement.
{"material": "amorphous Si₇₅B₂₅ oxynitride with 47% N", "nominal_atomic_percent": {"B": 9.93, "N": 28.34, "O": 31.95, "Si": 29.78}, "how_its_cells_were_made": "The learned potential PET-MAD-S 1.6 cooled 6 melts of about 98 atoms (starting temperature 4100 to 4500 K) at 110 to 120 K/ps, with its pressure corrected to DFT's, to 45% of their starting temperature, and then to 300 K in a few ps. VASP, in r²SCAN+rVV10 without spin, then relaxed each glass's atoms and volume at 0 K. Springs kept the hot anions from pairing. So fast a quench leaves more disorder than a real glass has, and the composition may really crystallise or unmix.", "caution": "Some of these results are doubtful; see the notes after them.", "cells": 6, "density": {"method": "The volume that VASP's r²SCAN+rVV10 gave after the learned potential's quench.", "known_error": "It was 4% from the measured density (root mean square) in 45 oxide glasses and dense films.", "g_per_cm3": 2.47}, "thermal_conductivity": {"method": "Calculated by the harmonic theory of Allen and Feldman, in r²SCAN+rVV10 without spin, by our plane-wave PAW DFT code. That relaxed each cell's atoms again at its volume, to 0.003 eV/Å, and found its force constants by perturbation theory, at 500 eV and Γ. They were interpolated to 4×4×4 wavevectors, with the long-ranged forces of the Born charges. A mode's diffusivity sums its couplings to the others by the heat flux, and we gave that sum's delta function a Gaussian's standard deviation of 1.8 to 1.9 meV, which is four spacings of the lower half of the modes. The modes have Bose–Einstein statistics, and the structure is frozen at every temperature. Anharmonicity, the long free paths of sound waves, any electrons' heat and a film's interfaces are left out.", "known_error": "It usually reads low, and it failed its check on films. For about 55 bulk oxide glasses at room temperature, it gave a median 0.8 of the measured value, and 0.65 to 1.1 for eight in ten. About a quarter of those were measured as diffusivities, which we multiplied by our own heat capacities. For 19 oxide and nitride films the median was 0.8 too, but that range was 0.5 to 1.6, and it predicted the changes between one laboratory's films no better than assuming none. In–Zn and In–Ga–Zn oxides read 0.45 to 0.75, and no oxide of Hf or Zr could be checked. Other temperatures are nearly unchecked, and the cold values can be much lower still, as Si₃N₄'s was at 100 K.", "numerical_tests": "In tests on three to fourteen oxide cells each, other k-points, a higher cutoff or HSE06 moved the value at 300 K by under 2%. Twice the atoms moved Al₂O₃'s by 2%, and SiO₂'s by −1 ± 8%. VASP's force constants, with our own sum, agreed within 3% in two cells.", "at_300_k_w_per_m_k": 0.994, "its_standard_error_over_the_cells": 0.03, "by_cell_at_300_k_w_per_m_k": {"1": 0.952, "2": 0.926, "3": 1.0, "4": 0.994, "5": 1.16, "6": 0.931}, "thermal_diffusivity_at_300_k_mm2_per_s": 0.546, "by_temperature_w_per_m_k": {"100 K": 0.409, "150 K": 0.619, "200 K": 0.779, "250 K": 0.9, "300 K": 0.994, "400 K": 1.12, "500 K": 1.2, "600 K": 1.26}}, "minimum_thermal_conductivity": {"method": "Cahill and Pohl's formula, for comparison, with the speeds of sound from Voigt's averages of VASP's r²SCAN+rVV10 elastic constants. For those a learned potential proposed how the ions follow a strain.", "known_error": "For about 75 oxides and nitrides, the value at 300 K was a median 1.0 times the measured one, and 0.7 to 1.6 for eight in ten. Such cells' Young's moduli average about a fifth under the measured ones, so the speeds are probably a tenth low.", "longitudinal_and_transverse_speeds_km_per_s": [7.77, 4.5], "at_300_k_w_per_m_k": 1.3, "at_high_temperature_w_per_m_k": 1.7}, "thermodynamics": {"method": "Our harmonic sums over the same r²SCAN+rVV10 modes of our DFT code, at constant volume.", "known_error": "They weren't checked against measurements. They leave out anharmonicity, expansion, the glass transition and the configurational entropy.", "heat_capacity_j_per_g_k": {"100 K": 0.215, "150 K": 0.368, "200 K": 0.507, "250 K": 0.63, "300 K": 0.736, "400 K": 0.901, "500 K": 1.01, "600 K": 1.09}, "vibrational_entropy_at_300_k_j_per_k_and_mole_of_atoms": 11.3, "zero_point_energy_mev_per_atom": 115.0}, "vibrations": {"method": "Our sums over the same harmonic r²SCAN+rVV10 modes and Allen–Feldman diffusivities of our DFT code, with the cells pooled. A participation ratio is 1 where all atoms share a mode's energy equally.", "known_error": "They weren't checked against measurements. In four cells of various glasses, VASP's wavenumbers agreed within about 5 cm⁻¹ (root mean square). So small a cell describes the lowest band poorly, and overstates a localised mode's participation ratio.", "columns": ["per cent of the modes", "their mean diffusivity in mm²/s", "per cent of the conductivity at 300 K", "their mean participation ratio at Γ", "per cent of the infrared intensity at Γ, by the Born charges of every cell"], "by_wavenumber_per_cm": {"0 to 100": [2.9, 1.118, 10.7, 0.32, 0.0], "100 to 200": [9.1, 0.8, 23.2, 0.43, 0.2], "200 to 300": [11.0, 0.668, 21.9, 0.45, 0.8], "300 to 400": [11.8, 0.561, 17.7, 0.47, 2.7], "400 to 500": [10.6, 0.424, 10.4, 0.43, 5.2], "500 to 600": [7.2, 0.371, 5.3, 0.4, 3.4], "600 to 700": [7.9, 0.331, 4.2, 0.33, 4.1], "700 to 800": [8.0, 0.272, 2.8, 0.33, 7.3], "800 to 900": [7.8, 0.197, 1.5, 0.26, 15.3], "900 to 1000": [6.1, 0.191, 0.9, 0.19, 16.8], "1000 to 1100": [6.3, 0.229, 0.8, 0.18, 16.2], "1100 to 1200": [4.7, 0.213, 0.4, 0.14, 8.8], "1200 to 1300": [2.7, 0.163, 0.1, 0.09, 5.8], "1300 to 1400": [2.0, 0.161, 0.1, 0.06, 6.9], "1400 to 1500": [1.3, 0.123, 0.0, 0.05, 3.2], "1500 to 1600": [0.2, 0.058, 0.0, 0.03, 0.7], "1800 to 1900": [0.1, 0.024, 0.0, 0.02, 0.6], "1900 to 2000": [0.2, 0.024, 0.0, 0.02, 0.8], "2000 to 2100": [0.2, 0.025, 0.0, 0.02, 1.2]}}, "dielectric_response": {"method": "Perturbation theory in r²SCAN+rVV10 by our DFT code, on a shifted 2×2×2 mesh, with the ions' part from the harmonic modes at Γ. One soft mode can dominate that part in a cell, so these are medians over every cell.", "known_error": "These weren't themselves checked against measurements. In 356 oxide cells both constants were a median 2% above those of a method in VASP, whose static constant erred by about 25% against measured oxides. That one was 1.6 to 1.8 times too high for five of nine films with much La or Zr, and only 0.4 to 0.6 of the four highest measured constants, those of Nb₂O₅, SrTa₂O₆, LaLuO₃ and a bismuth borate.", "electronic_dielectric_constant": 2.85, "static_dielectric_constant": 5.18, "mean_born_charges_e": {"B": 2.03, "N": -2.08, "O": -1.76, "Si": 3.21}}, "notes_on_the_results": {"caution": ["In these cells, as last relaxed in r²SCAN+rVV10 by our DFT code, boron has only two neighbours within 2 Å at 8 of 59 sites. The learned potential's fast quench often leaves such atoms, which a real glass needn't have. In r²SCAN+rVV10, cells with them typically have a harmonic mode at 1,800 to 2,100 cm⁻¹, which cells without them lack."]}, "run_times": ["r²SCAN+rVV10 relaxation, perturbation theory with a field and Allen–Feldman sums in our DFT code, 6 runs (96 to 101 atoms): 311 to 370 s each on 16 vCPUs (AMD EPYC)."]}